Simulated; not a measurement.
{"formula": "PdPt6Zn2", "space_group": "C2/m", "property": "electric field gradients and quadrupole couplings", "method": {"name": "r²SCAN", "program": "our DFT code", "known_error": "These runs use's own PAW data, which differ from the ground state's."}, "notes": ["The gradients are for atoms at rest. Vzz is the tensor's principal value of largest size. A coupling is the size of eQVzz/h, for the isotope's tabulated quadrupole moment Q (Stone, IAEA, INDC(NDS)-0833, 2021). A site's number counts its element's sites in the structure's order.", "Spin–orbit coupling is left out, which can move the gradients at and beside Pt. In our tests it moved some heavy elements' by next to nothing, and Bi's in Bi₂Se₃ by over half."], "caution": "Some of these results are doubtful; see the notes after them.", "values": {"sites": {"Pd": {"Vzz_1e21_V_per_m2": -3.14, "asymmetry": 0.4, "isotope": "105Pd", "quadrupole_coupling_size_MHz": 50.1, "highest_NQR_line_MHz": 14.6}, "Pt1": {"Vzz_1e21_V_per_m2": -1.6, "asymmetry": 0.11, "Vzz_axis": "at 83° to its shortest bond (to Zn)"}, "Pt2": {"Vzz_1e21_V_per_m2": -2.43, "asymmetry": 0.83, "Vzz_axis": "towards a neighbouring Pt"}, "Zn": {"Vzz_1e21_V_per_m2": -2.13, "asymmetry": 0.3, "isotope": "67Zn", "quadrupole_coupling_size_MHz": 6.28, "highest_NQR_line_MHz": 1.85}}}, "structure": {"cell": {"a": 4.744, "b": 8.423, "c": 6.698, "beta": 89.63}, "sites": [["Pd", "2a", 0, 0, 0], ["Pt", "4g", 0, 0.3343, 0], ["Pt", "8j", 0.177, 0.1611, 0.6608], ["Zn", "4i", 0.3258, 0, 0.3265]], "relaxed_in": "r²SCAN", "starting_structure": "a calculated one from the Alexandria database"}, "ground_state": {"method": "r²SCAN", "program": "our DFT code", "energy_above_hull_meV_per_atom": 63, "magnetic_order": "none"}, "notes_on_the_results": {"notes": ["At Pt1, a coarser mesh of k-points changes the gradient by 6%.", "By Löwdin's projections in our DFT code, Pt1's d orbitals hold 9.06 electrons, and dxy + dx²−y² − (dxz + dyz)/2 − dz² is +0.09, with z along the axis of Vzz; Pt2's d orbitals hold 9.13 electrons, and dxy + dx²−y² − (dxz + dyz)/2 − dz² is +0.08, with z along the axis of Vzz. These counts move charge from anions to cations, so they compare only between sites with like neighbours, and to about 0.03 electron. A positive imbalance makes Vzz more positive, but uneven p orbitals, which aren't counted, often outweigh it.", "The gradient at Pd, Pt1 and Pt2 is what is left of large parts that cancel. In our repeats of gradients over 0.3 × 10²¹ V/m² that passed our other checks, our DFT code's and VASP's sizes differed by over a quarter at 3 of 36 sites of Pd.", "At Pd and Zn, a coarser mesh of k-points may change the gradient by up to a quarter, or by 0.04 × 10²¹ V/m² where it is small.", "We haven't compared a gradient at Pt1 and Pt2 with measurement, so the known error doesn't cover it.", "Where the asymmetry is near 1, Vzz's sign and axis say little."]}, "run_times": {"this_property": ["Our DFT code, r²SCAN single point with electric field gradients (9 atoms, 3,072 k-points): 88 s on 16 vCPUs (Intel Xeon).", "Our DFT code, r²SCAN single point with electric field gradients on a coarser k-mesh as a check (9 atoms, 1,512 k-points): 65 s on 4 vCPUs (Intel Xeon).", "Our DFT code, r²SCAN single point (9 atoms, 648 k-points): 21 s on 16 vCPUs (AMD EPYC).", "Together these used 33 vCPU-minutes."]}}